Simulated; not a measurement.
{"formula": "CuRuF7", "space_group": "Imma", "property": "magnetic ordering temperature, exchange couplings and magnons", "method": {"name": "r²SCAN+U (U = 3 eV on Cu) fit to collinear orders' energies, with a classical Monte Carlo", "program": "The DFT code and UppASD 6.0.2", "known_error": "Our tests had too few crystals with such spins to give its error."}, "notes": ["These values belong to the calculated collinear order, which may well not be the real one, and another order would have others.", "The couplings are from the energies of collinear orders, with the relaxed crystal held. 14 runs were made, in cells of up to 36 atoms. The k-meshes have 18 to 32 points.", "The Curie–Weiss temperature is much rougher than an ordering temperature, and can have the wrong sign where couplings compete.", "With a U the couplings and magnons may still be too strong. Classical spins order too low, which can hide that in the temperature.", "The remaining notes are on the crystal's structure and ground state.", "r²SCAN+U can choose the wrong magnetic order, or give one to a crystal that really has none.", "Where Cu is beyond divalent, the gap and the moments can be false: r²SCAN with a U gave both to LaCuO₃, whose films are paramagnetic metals (Wang et al., arXiv:2504.07369, 2025)."], "caution": "The crystal's structure or ground state is in some doubt; see the notes after the results.", "values": {"neel_temperature_K": null}, "structure": {"cell": {"a": 7.017, "b": 11.139, "c": 6.843}, "sites": [["Cu", "4c", 0.25, 0.25, 0.25], ["Ru", "4a", 0, 0, 0], ["F", "4e", 0, 0.25, 0.3364], ["F", "8h", 0, 0.0301, 0.7356], ["F", "16j", 0.1885, 0.1186, 0.0372]], "relaxed_in": "r²SCAN+U (U = 3 eV on Cu)", "starting_structure": "a guess, made by putting other elements into another crystal's structure, and relaxing or resizing it with learned potentials"}, "ground_state": {"method": "r²SCAN+U", "program": "dft", "energy_above_hull_meV_per_atom": 0, "magnetic_order": "antiferromagnetic"}, "notes_on_the_results": {"notes": ["Without a U, this fit gave KCuF₃ five times its measured temperature, so with spins on Cu none of the figures below is given as a value.", "They are fitted to E = −Σ J e·e over pairs of unit vectors, so a positive J favours parallel spins. There are 7 couplings, out to 6.5 Å, which take in those of longer bonds. Of the couplings, 2 are too small to tell from none, and taken as none. The fit misses the energies by 0.03 meV per spin, where those energies span 12 meV per spin. The spins are Cu 1.0 and Ru 3.0 μB, by the orders' net moments.", "The chief couplings in meV, each with the first atom's number of such neighbours and how their spins lie: Cu–Cu −9.0 (2 at 3.51 Å, opposed); Cu–Ru −1.0 (4 at 3.71 Å, half opposed), +0.10 (4 at 6.10 Å, half opposed); Ru–Ru −0.23 (4 at 4.90 Å, opposed), −0.9 (2 at 5.57 Å, opposed).", "All of one atom's couplings add up to: Cu +18.1, Ru +2.67 meV. In such a sum each counts as positive where it favours this order. In the model, parallel spins lie 12 meV per spin above this order, with the structure held.", "In the model this order is stable against every small turn, so no spiral, canting or other order lies lower.", "In a classical Monte Carlo (UppASD) it orders at 6.1 K, against 70 K in mean field. Many other orders have almost the same energy, and the order in which the simulated sample began may only be frozen in, so the Monte Carlo's figure is an upper bound. The Curie–Weiss temperature is −25 K.", "Magnons, by UppASD's linear spin-wave theory without anisotropy: their band is 36 meV wide, and the lowest branch's long waves travel at up to 1.1 km/s. Another branch, with little or no gap, reaches 19 km/s, by the same theory in our own scripts. The second is taken as the magnons' speed.", "With the same couplings, quantum spins that all had one S would have mean-field and Curie–Weiss temperatures (S + 1)/S times as large as these classical ones. But the model's moments differ in size, and if the real spins do too, no such factor holds.", "The remaining notes are on the crystal's structure and ground state.", "The crystal has moments on Ru, which has no U, and in our tests on such compounds the gap in r²SCAN+U was typically a third of HSE06's.", "The ground state leaves out spin–orbit coupling, which is strong on Ru, and can change or remove the moments, and with them the order and any gap."]}, "run_times": {"this_property": ["r²SCAN+U single point, 5 runs (spin-polarised): from 10 s (18 atoms, 32 k-points) to 25 s (36 atoms, 25 k-points) on 16 vCPUs (AMD EPYC), summing to 89 s.", "r²SCAN+U single point, 9 runs (spin-polarised): from 17 s (18 atoms, 32 k-points) to 73 s (36 atoms, 18 k-points) on 4 vCPUs (AMD EPYC), summing to 6.6 min.", "UppASD, classical Heisenberg Monte Carlo temperature scan with the model's ground state and spin waves (4 spins and 24 couplings per cell, supercells of some thousands of spins): 22 s on 16 vCPUs (AMD EPYC).", "Together these used 56 vCPU-minutes."]}}